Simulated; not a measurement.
{"formula": "Sc2S3", "space_group": "C2/m", "property": "relaxed structure and formation energy", "method": {"name": "r²SCAN", "program": "dft", "known_error": "On compounds other than oxides and halides in our tests, it missed measured formation enthalpies by 0.06 eV per atom and volumes by 1.6% on average. Its competing phases and elements may have used any of our builds. Put on one zero, their energies agreed within 0.13 meV per atom in nine of ten, but about one magnetic run in fifty ended in another state."}, "notes": ["A learned potential took the relaxation's first steps, and DFT finished it. No distortion of lower symmetry was looked for, except any that an order of spins or orbitals brings, so the crystal may be unstable against one.", "The hull is built from a list of measured and predicted phases of these elements, in the same method. Most of those were relaxed by a learned potential and then loosely by DFT, which in a few left the potential's cell as it was.", "In our tests the cohesive energies of 22 transition metals missed by 0.4 eV per atom on average, and a compound carries its elements' errors in proportion.", "A label such as Sc1 counts that element's sites, in the structure's order.", "The formation energy is relative to hcp Sc (ferromagnetic in r²SCAN, unlike the real metal; the moments lower that metal by about 40 meV per Sc atom) and orthorhombic S₈.", "The relaxed crystal is itself among the listed phases, one from the Materials Project.", "The gap in r²SCAN is typically 20 to 30% too narrow, by our tests."], "structure": {"cell": {"a": 6.404, "b": 11.076, "c": 6.37, "beta": 109.55}, "sites": [["Sc", "2a", 0, 0, 0], ["Sc", "2d", 0, 0.5, 0.5], ["Sc", "4g", 0, 0.3328, 0], ["S", "4i", 0.2622, 0, 0.7556], ["S", "8j", 0.2487, 0.338, 0.7595]], "relaxed_in": "r²SCAN", "before_relaxation": {"source": "a calculated one from the Materials Project", "space_group": "C2/m", "cell": {"a": 6.409, "b": 11.088, "c": 6.379, "beta": 109.56}, "sites": [["Sc", "2a", 0, 0, 0], ["Sc", "2d", 0, 0.5, 0.5], ["Sc", "4g", 0, 0.3329, 0], ["S", "4i", 0.2617, 0, 0.7553], ["S", "8j", 0.2486, 0.3379, 0.7591]]}}, "values": {"formation_energy_eV_per_atom": -2.193, "energy_above_hull_meV_per_atom": 0, "cohesive_energy_eV_per_atom": 5.58, "band_gap_eV": 1.31, "gap_is_direct": false, "least_direct_gap_eV": 1.87, "density_g_per_cm3": 2.9, "volume_Å3_per_atom": 21.29, "magnetic_order": "none", "dimensions_of_bonding": 3, "is_polar": false, "nearest_neighbours_Å": {"Sc–S": 2.55}, "neighbours": {"Sc1": "6 S (4 at 2.55 and 2 at 2.64 Å) [ScS₆ octahedron]", "Sc2": "6 S (2 at 2.57 and 4 at 2.59 Å) [ScS₆ octahedron]", "Sc3": "6 S (2 at 2.55, 2 at 2.57 and 2 at 2.62 Å) [ScS₆ octahedron]", "S1": "4 Sc (3 at 2.57 and 1 at 2.64 Å)", "S2": "4 Sc (2 at 2.55, 1 at 2.59 and 1 at 2.62 Å)"}, "shortest_distances_of_other_pairs_Å": {"Sc–Sc": 3.68}, "lowest_mixture_of_other_formulas": [{"formula": "Sc5S7", "space_group": "C2/m", "share_of_atoms": 0.96, "formation_energy_eV_per_atom": -2.158, "structure_is_by_analogy": true}, {"formula": "S", "share_of_atoms": 0.04}], "energy_above_that_mixture_meV_per_atom": -122}, "measured": ["Measured on Sc2S3 (Fddd): band gap 2.78 eV.", "Measured on Sc2S3 (Fddd): band gap 2.8 eV.", "Measured on Sc2S3 (Fddd): cohesive energy 5.71 eV per atom (heats of formation).", "Measured on Sc2S3 (Sc2S3 type, orthorhombic, Fddd): density 2.89 g/cm³ (298 K).", "Measured on Sc2S3 (Fddd): density 2.91 g/cm³.", "Measured on Sc2S3 (orthorhombic, Fddd): density 2.91 g/cm³ (298 K).", "Measured on Sc2S3 (Fddd): formation enthalpy -1171.5 kJ/mol (298 K).", "Measured on Sc2S3 (Fddd): formation enthalpy -1171.5 kJ/mol, or -2.4284 eV/atom (298 K).", "Measured on Sc2S3 (Fddd): formation enthalpy -2.4284 eV/atom (298 K).", "Measured on Sc2S3 (Fddd): optical gap 2.53 eV (at an unstated temperature, by diffuse reflectance, on a powder)."], "notes_on_the_results": {"notes": ["Through their 6 S, Sc1 and Sc3 each share edges with 8 Sc, and corners with 2 Sc (Sc–S–Sc 177°). Through its 6 S, Sc2 shares edges with 6 Sc, and corners with 6 Sc (Sc–S–Sc 177°).", "Another structure of this formula, one from the Materials Project in space group Fddd, lies 4 meV per atom below the crystal, which counts as a tie, and has nearly the same volume.", "No moments survive from a start with parallel spins.", "The band gap is indirect, from Γ to the zone-boundary point k = (0, 1, 0). The least direct gap lies at the zone-boundary point k = (0, 1, 0). Here k is in the reciprocal axes of the conventional cell."]}, "run_times": {"relaxation_and_ground_state": ["The learned potential PET-MAD, first guess at the structure, which DFT may not use (10 atoms): 10 s on 4 vCPUs (AMD EPYC).", "r²SCAN single point, 2 runs (10 atoms): 9 s (36 k-points, spin-polarised) and 12 s (192 k-points) on 4 vCPUs (AMD EPYC).", "r²SCAN relaxation (10 atoms, 36 k-points, 4 steps): 8 s on 4 vCPUs (AMD EPYC).", "r²SCAN single point with band energies (10 atoms, 36 k-points, bands at 118 k-points): 7 s on 16 vCPUs (AMD EPYC).", "r²SCAN single point with band energies, 2 runs (10 atoms, 36 k-points): 6 s (bands at 17 k-points) and 20 s (bands at 30 k-points) on 4 vCPUs.", "Together these used 6.2 vCPU-minutes."]}}